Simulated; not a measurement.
{"material": "P6₃/mmc Ru(10-11) on Fm-3m ScS(100)", "family": "joints between two conductors", "design": {"substrate": "ScS", "film": "Ru", "fit": 1}, "method": "One abrupt interface between two stoichiometric slabs in vacuum, at 0 K, with the film strained to the substrate. Indices are on the axes of each space group's standard setting. Each crystal was relaxed beforehand in r²SCAN+rVV10 in VASP. The learned potential PET-MAD ranked its faces and endings, and with D3 chose the arrangement, and but for magnetic metals and some other magnets set the film's thinning and inner displacements and each slab's far face, which DFT holds as they are. r²SCAN+rVV10 in our DFT code (PAW, 480 eV, dipole correction) relaxed up to 6 Å on each side of the interface, and the same atoms of each slab alone, for up to three pairs of endings. The values are those of the pair with the highest work of separation less the cost of its two cuts, which is the potential's less what the bare slabs gain in DFT.", "check_against_measurements": {"summary": "The works were compared with published values for 30 pairs. The 6 pairs of solid elements, whose values rest on estimated surface energies, were 0.27 J/m² off (root mean square), but the 24 of a metal on a carbide, nitride or boride, mostly measured as liquid drops and then raised by 28% (the median by which the solid metals' calculated surface energies exceed their liquids' measured surface tensions), were 1.3 J/m² too high on average, and their differences hardly beat predicting none (1.15 against 1.26 J/m²). The work functions of 41 faces, nearly all of elements, were 0.31 eV off, and 0.11 eV too low on average. Works between other compounds, and the distance, are unchecked. About a fifth of the library was added after this comparison: most of its magnets, ordered alloys and semimetals, every crystal of over 24 atoms, and those with Pr, Nd or a noble gas.", "properties": {"work of separation": {"bar": "missed, with an error in a change of 1.18 J/m², against a bar of 0.45 and 1.44 for predicting no change", "least_change_taken_as_resolved": "1.45 J/m²"}, "contact potential": {"bar": "missed, with an error in a change of 0.41 eV, against a bar of 0.30 and 0.82 for predicting no change", "least_change_taken_as_resolved": "0.45 eV"}}}, "warnings": ["Nothing tests whether the two crystals would react, or whether this interface could be grown. Other faces, endings or oxygen contents can give very different values."], "substrate": {"formula": "ScS", "space_group": "Fm-3m", "lattice_lengths_A": [5.205, 5.205, 5.205], "face": "(100)", "cells_in_the_ending": 1, "outer_planes_before_relaxing": "ScS, ScS at 2.6 Å", "bare_work_function_eV": 2.74}, "film": {"formula": "Ru", "space_group": "P6_3/mmc", "lattice_lengths_A": [2.699, 2.699, 4.267], "face": "(10-11)", "cells_in_the_ending": 1, "outer_planes_before_relaxing": "Ru, Ru at 0.3 Å, Ru at 2.1 Å, Ru at 2.4 Å", "note": "The lattice lengths are the unstrained crystal's, and the bare levels the strained film's.", "bare_work_function_eV": 5.01}, "fit": "3 cells of Ru(10-11) on 3 of ScS(100), with [2-1-1-3] along [001], in 40.6 Å² and 66 atoms; the film is strained by +4.4% and −1.2% in the plane and −0.8% along its normal", "values": {"work_of_separation_J_per_m2": 2.81, "shortest_distance_across_A": 2.44, "contact_potential_eV": 2.26}, "standard_errors": {}, "definitions": {"work_of_separation_J_per_m2": "The energy to part the interface into two relaxed slabs, with the film still strained.", "shortest_distance_across_A": "The shortest distance between an atom of the substrate and one of the film.", "contact_potential_eV": "The film's work function less the substrate's, on the bare faces that join."}, "search": ["the learned potential PET-MAD, with D3's dispersion, relaxed 32 placings, and has a work of separation of 3.08 J/m² for this one", "ScS ends, before relaxing and in one cell of its face, in ScS, ScS at 2.6 Å", "Ru ends, before relaxing and in one cell of its face, in Ru, Ru at 0.3 Å, Ru at 2.1 Å, Ru at 2.4 Å"], "other_endings": [], "bonding": "shortest distance across 2.44 Å (Ru–S, the film's atom first); contacts within 1.17 times their covalent radii and 0.7 Å of both atoms' shortest: Ru–S 14.8 per nm² at 2.44–2.91 Å, Ru–Sc 24.6 per nm² at 2.57–3.12 Å", "structure": {"cell_A": [[3.68, 3.68, 0.0], [-7.361, 3.68, 0.0], [0.0, 0.0, 36.0]], "symbols": "Sc S Sc S Sc S Sc S Sc S Sc S Sc S Sc S Sc S Sc S Sc S Sc S Sc S Sc S Sc S Ru Ru Ru Ru Ru Ru Ru Ru Ru Ru Ru Ru Ru Ru Ru Ru Ru Ru Ru Ru Ru Ru Ru Ru Ru Ru Ru Ru Ru Ru Ru Ru Ru Ru Ru Ru", "substrate_atoms": 30, "positions_from_the_learned_potential_A": [[-3.68, 3.68, 6.86], [-1.84, 5.52, 6.55], [-1.84, 5.52, 9.24], [-3.68, 3.68, 9.32], [-3.68, 3.68, 11.86], [-1.84, 5.52, 11.86], [-1.83, 5.53, 14.48], [-3.67, 3.69, 14.46], [-3.65, 3.76, 17.13], [-1.81, 5.57, 17.1], [-3.68, 7.36, 6.86], [-5.52, 5.52, 6.55], [-5.52, 5.52, 9.24], [-3.68, 7.36, 9.32], [0.0, 0.0, 11.86], [-5.52, 5.52, 11.86], [-5.52, 5.51, 14.52], [-3.68, 7.35, 14.45], [3.56, 3.68, 17.08], [1.79, 1.83, 17.14], [-0.0, 3.68, 6.86], [-1.84, 1.84, 6.55], [-1.84, 1.84, 9.24], [-0.0, 3.68, 9.32], [0.0, 3.68, 11.86], [-1.84, 1.84, 11.86], [-1.84, 1.84, 14.52], [0.0, 3.68, 14.39], [0.05, 3.7, 16.91], [-1.85, 1.87, 17.13], [-5.21, 5.25, 29.45], [-0.41, 1.72, 29.16], [2.52, 3.35, 27.52], [-6.22, 4.68, 27.21], [-0.76, 1.47, 25.48], [1.54, 2.8, 25.14], [-6.52, 4.49, 23.47], [-1.75, 0.88, 23.14], [1.26, 2.61, 21.38], [-0.15, 0.23, 21.05], [1.57, 4.38, 19.34], [0.21, 2.03, 19.06], [0.93, 4.02, 29.45], [-1.64, 4.18, 29.16], [-2.39, 2.12, 27.52], [-0.08, 3.46, 27.21], [-1.99, 3.93, 25.48], [0.32, 5.25, 25.14], [-0.38, 3.24, 23.46], [-2.98, 3.35, 23.13], [0.01, 5.01, 21.46], [-1.32, 2.67, 21.08], [-3.32, 3.12, 19.58], [-1.06, 4.48, 19.17], [-3.98, 2.8, 29.45], [-2.86, 6.63, 29.16], [-3.61, 4.57, 27.52], [-1.31, 5.91, 27.21], [-3.22, 6.38, 25.48], [-4.59, 4.02, 25.14], [-1.6, 5.72, 23.47], [-4.21, 5.81, 23.13], [-4.9, 3.85, 21.46], [-2.64, 5.17, 21.11], [-4.55, 5.55, 19.36], [-5.89, 3.19, 19.14]], "relaxed_positions_A": [[-3.68, 3.68, 6.86], [-1.84, 5.52, 6.55], [-1.84, 5.52, 9.24], [-3.68, 3.68, 9.32], [-3.68, 3.68, 11.86], [-1.84, 5.52, 11.86], [-1.85, 5.53, 14.54], [-3.68, 3.68, 14.47], [-3.68, 3.74, 17.1], [-1.81, 5.56, 17.1], [-3.68, 7.36, 6.86], [-5.52, 5.52, 6.55], [-5.52, 5.52, 9.24], [-3.68, 7.36, 9.32], [0.0, 0.0, 11.86], [-5.52, 5.52, 11.86], [-5.54, 5.51, 14.61], [-3.7, 7.35, 14.45], [3.59, 3.67, 17.05], [1.77, 1.84, 17.18], [-0.0, 3.68, 6.86], [-1.84, 1.84, 6.55], [-1.84, 1.84, 9.24], [-0.0, 3.68, 9.32], [0.0, 3.68, 11.86], [-1.84, 1.84, 11.86], [-1.85, 1.83, 14.56], [-0.01, 3.68, 14.39], [0.01, 3.67, 16.9], [-1.87, 1.83, 17.15], [-5.19, 5.25, 29.46], [-0.4, 1.72, 29.18], [2.53, 3.34, 27.54], [-6.2, 4.68, 27.22], [-0.75, 1.47, 25.49], [1.56, 2.79, 25.15], [-6.51, 4.49, 23.48], [-1.74, 0.9, 23.15], [1.28, 2.65, 21.4], [-0.12, 0.24, 21.07], [1.61, 4.4, 19.35], [0.25, 2.06, 19.12], [0.94, 4.02, 29.46], [-1.63, 4.18, 29.18], [-2.38, 2.12, 27.54], [-0.07, 3.45, 27.22], [-1.98, 3.92, 25.49], [0.33, 5.25, 25.15], [-0.37, 3.25, 23.47], [-2.97, 3.36, 23.15], [0.04, 5.05, 21.46], [-1.31, 2.69, 21.1], [-3.28, 3.14, 19.57], [-1.02, 4.49, 19.18], [-3.97, 2.8, 29.46], [-2.85, 6.63, 29.18], [-3.6, 4.57, 27.54], [-1.3, 5.91, 27.22], [-3.21, 6.38, 25.49], [-4.58, 4.02, 25.15], [-1.59, 5.71, 23.48], [-4.2, 5.82, 23.14], [-4.87, 3.86, 21.46], [-2.62, 5.19, 21.12], [-4.52, 5.57, 19.37], [-5.87, 3.21, 19.14]], "largest_force_eV_per_A": 0.017}, "run_times": ["structure search with the learned potential PET-MAD and D3 (66 atoms): 93 s on 16 vCPUs (AMD EPYC).", "r²SCAN+rVV10 relaxation of a slab in our DFT code, 3 runs (30 to 66 atoms): 21 to 123 s each on 16 vCPUs (AMD EPYC).", "r²SCAN+rVV10 single point of a slab in our DFT code, 3 runs (30 to 66 atoms): 29 to 112 s each on 16 vCPUs (AMD EPYC, Intel Xeon)."]}